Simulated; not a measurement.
{"formula": "W2MnB2", "space_group": "P4/mbm", "property": "Bader charges", "method": {"name": "r²SCAN, with Bader's analysis of the density", "program": "our DFT code", "known_error": "In our tests on over 100 crystals, our DFT code's and VASP's mean charges of an element differed by 0.01 e in the median, and by about 0.3 e at most, in perchlorates, where our DFT code's match a calculation with all the electrons."}, "notes": ["A Bader charge is not an oxidation state: in a salt it's usually smaller, and in an alloy it also counts how the atoms share the space.", "Our own script averages the atoms' charges, and gives any maximum of the density on a bond between two like atoms of a non-metal or metalloid to those atoms.", "Electrons between the atoms, as in an electride, count as an atom's unless the density has a maximum there.", "The values leave out spin–orbit coupling.", "The remaining notes are on the crystal's structure and ground state.", "r²SCAN can give a metal moments that are too large, or that the real one lacks, and can choose the wrong order."], "caution": "The crystal's structure or ground state is in some doubt; see the notes after the results.", "structure": {"cell": {"a": 5.789, "c": 3.165}, "sites": [["W", "4g", 0.1776, 0.6776, 0], ["Mn", "2b", 0, 0, 0.5], ["B", "4h", 0.3869, 0.8869, 0.5]], "relaxed_in": "r²SCAN", "starting_structure": "a measured one from the Crystallography Open Database"}, "values": {"mean_charges_e": {"W": 0.79, "Mn": 0.44, "B": -1.0}, "mean_basin_volumes_Å3": {"W": 13.1, "Mn": 9.6, "B": 8.7}}, "ground_state": {"method": "r²SCAN", "program": "our DFT code", "energy_above_hull_meV_per_atom": 0, "magnetic_order": "antiferromagnetic"}, "notes_on_the_results": {"notes": ["The remaining notes are on the crystal's structure and ground state.", "Learned potentials relaxed some other structures of this formula and put them higher, and DFT didn't calculate them, so one may still be lower."]}, "run_times": {"this_property": ["Our DFT code, r²SCAN single point with Bader charges (10 atoms, 800 k-points, spin-polarised): 18 s on 16 vCPUs (AMD EPYC)."]}}